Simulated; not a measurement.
{"formula": "Mg4CuIn3", "space_group": "P4/mmm", "property": "orbital make-up of the electronic states", "method": {"name": "r²SCAN, with Löwdin's projections of the states", "program": "our DFT code", "known_error": "In our tests on 61 crystals, our DFT code and VASP agreed within 0.05 eV on a centre and 1 point on a share nine times in ten, but another choice of orbitals often changes a share by 10 to 60% of itself, and typically moves a centre by 0.1 eV, or by 0.3 for an early metal's d and 0.7 for a metal's p."}, "notes": ["Our DFT code projects the states on free atoms' orbitals, made orthogonal by Löwdin's method, and our own script averages over energy, so counts and shares are approximate.", "A shell's centre is the mean energy of the middle 80% of its filled states, over all its element's atoms, and its marks are the means around their 10% and 90% points. Its count includes its share of the bonds, so a formally empty shell has one too.", "Energies are from the Fermi level, and states are counted down to −12 eV, or −17 for In 5s and In 5p. A shell may have gaps between its marks, so its centre is a mean and needn't be a level. Weight in a distant band can pull a mark far out, and the centre too.", "Densities of states are of both spins, and are converged to about 5%, except beside narrow peaks and in dips. Those at the Fermi level are averaged over about 0.1 eV, so beside a steep edge they take in its tail.", "These states are calculated without spin–orbit coupling, which would split In 5p."], "caution": "Some of these results are doubtful; see the notes after them.", "structure": {"cell": {"a": 3.204, "c": 16.202}, "sites": [["Mg", "2g", 0, 0, 0.0934], ["Mg", "2g", 0, 0, 0.3645], ["Cu", "1c", 0.5, 0.5, 0], ["In", "1d", 0.5, 0.5, 0.5], ["In", "2h", 0.5, 0.5, 0.2294]], "relaxed_in": "r²SCAN", "starting_structure": "a calculated one from the Alexandria database"}, "values": {"filled_shells": {"Cu 3d": {"electrons_per_atom": 9.9, "centre_eV": -3.26, "lower_mark_eV": -3.8, "upper_mark_eV": -2.7}, "In 5s": {"electrons_per_atom": 1.4, "centre_eV": -5.48, "lower_mark_eV": -8.5, "upper_mark_eV": -1.4}, "In 5p": {"electrons_per_atom": 2.8, "centre_eV": -3.07, "lower_mark_eV": -6.8, "upper_mark_eV": -0.7}}, "states_at_the_fermi_level_per_eV_per_atom": 0.35, "mean_states_per_eV_per_atom_in_ranges_from_the_fermi_level": {"−1.5 to 0 eV": 0.34, "−0.3 to 0 eV": 0.36, "0 to 0.3 eV": 0.37, "0 to 1.5 eV": 0.36}, "shares_at_the_fermi_level_percent": {"In 5p": 42, "In 5s": 12, "Cu 3d": 2, "the rest": 45}, "states_at_the_fermi_level_per_eV_per_atom_of_its_element": {"Cu 3d": 0.052, "In 5s": 0.11, "In 5p": 0.39}}, "ground_state": {"method": "r²SCAN", "program": "our DFT code", "energy_above_hull_meV_per_atom": 27, "magnetic_order": "none"}, "notes_on_the_results": {"notes": ["Within 1.5 eV of the Fermi level the density of states, per eV and atom and averaged over about 0.1 eV, is highest (0.39) at +1.35 eV. Within 1.5 eV of the Fermi level it is lowest (0.31) at −0.45 eV.", "The rest of the states lies in shells that aren't named, such as most elements' outer s, or in no orbital, as between the atoms. At the Fermi level it is so large that the named shells are a poor description. Most metals' empty p shells aren't projected on, so their neighbours' counts and shares take in part of that weight."]}, "run_times": {"this_property": ["Our DFT code, r²SCAN single point with density of states (8 atoms, 363 k-points, 1,600-point k-mesh for the density of states): 12 s on 16 vCPUs (AMD EPYC)."]}}